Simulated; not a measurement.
{"formula": "Ca2SnBr6", "space_group": "P-31m", "property": "refractive index and optical absorption", "method": {"name": "r²SCAN+rVV10 by independent particles, moved to HSE06's gap, without excitons, local fields, phonons or spin–orbit coupling", "program": "dft", "known_error": "In our tests on 54 crystals with direct gaps over 1.2 eV, it missed the refractive index measured below the gap by 3% on average, while Abbe numbers were about a quarter too high, and absorption near the edge was often only half the measured."}, "notes": ["Local fields would lower the index and the absorption most for light polarised perpendicular to its layers. In our tests on four layered semiconductors, that index less the one within the layers was 0.2 to 0.6 too high, so a large birefringence may be half the real one, and a small one many times too small or of the wrong sign.", "The onsets share the error of HSE06's gap. In our tests on 31 oxides and halides of Zn, Cd, Ga, In, Ge, Sn or Sb, HSE06's gap was nearly always narrower than the measured one, by 0.55 eV on average.", "The remaining notes are on the crystal's structure and ground state.", "The gap of a halide in r²SCAN+rVV10 is typically 25 to 35% too narrow, by our tests."], "caution": "Some of these results are doubtful; see the notes after them.", "values": {"refractive_index_at_long_wavelengths": 1.97, "electronic_permittivity": 3.89, "refractive_index_at_589_nm": 2.05, "refractive_index_at_589_nm_by_polarisation": {"across c": 2.07, "along c": 2.0}, "birefringence_at_long_wavelengths": 0.07, "birefringence_at_589_nm": 0.078, "abbe_number": 17, "onset_of_direct_absorption_at_1_per_μm_eV": 3.92, "onset_above_band_gap_eV": 0.04, "onset_of_direct_absorption_at_10_per_μm_eV": 4.34, "direct_absorption_at_589_nm_per_μm": 0, "efficiency_of_an_ideal_solar_cell_0.5_μm_thick_by_direct_absorption_percent": 0.1}, "structure": {"cell": {"a": 7.381, "c": 6.247}, "sites": [["Ca", "2c", "1/3", "2/3", 0], ["Sn", "1a", 0, 0, 0], ["Br", "6k", 0.3425, 0, 0.2531]], "relaxed_in": "r²SCAN+rVV10", "starting_structure": "a calculated one from the Alexandria database"}, "ground_state": {"method": "r²SCAN+rVV10", "program": "dft", "energy_above_hull_meV_per_atom": 14, "magnetic_order": "none"}, "notes_on_the_results": {"notes": ["Every transition is moved up by 0.50 eV, which makes the least direct gap 3.88 eV, as in HSE06. That is also its band gap.", "The transition across r²SCAN+rVV10's least direct gap, at A, is allowed: its Kane energy 2|p|²/m is 1.11 eV, as a mean over polarisations (0.00 across c and 3.3 along c).", "Some polarisation reaches 1 per μm at 3.88 eV, and at 4.19 eV all of them do, a spread of 0.31 eV. By axis, it is first reached at 4.19 eV across c and 3.88 eV along c.", "Up to 11 eV, the mean ε₂, smoothed by 0.1 eV, has peaks of 5.7 at 4.6 eV, 6.6 at 6.2 eV and 4.2 at 8.2 eV.", "Spin–orbit coupling, which is left out, narrows the least direct gap by 0.09 eV, and may move the onsets by as much."]}, "run_times": {"this_property": ["HSE06 single point with band energies (9 atoms, 3×3×3 k-mesh, bands at 4 k-points): 17 s on 16 vCPUs (Intel Xeon).", "r²SCAN+rVV10 single point with independent-particle optics (9 atoms, 80 k-points, 100 bands, k·p interpolation between the k-points): 27 s on 4 vCPUs (AMD EPYC).", "r²SCAN+rVV10 single point with independent-particle optics (9 atoms, 80 k-points, 1 k-point for the optics, 32 empty bands): 13 s on 4 vCPUs (AMD EPYC).", "Together these used 7.2 vCPU-minutes."]}}